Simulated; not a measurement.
{"formula": "Rb3TlIn2O6", "space_group": "C2/m", "property": "electric field gradients and quadrupole couplings", "method": {"name": "r²SCAN", "program": "dft", "known_error": "In our tests on 74 crystals, 83 quadrupole couplings of various elements lay typically 10% from the measured ones, and within 25% four times in five, though small ones can be far off."}, "notes": ["The gradients are for atoms at rest. Vzz is the tensor's principal value of largest size. A coupling is the size of eQVzz/h, for the isotope's tabulated quadrupole moment Q (Stone, IAEA, INDC(NDS)-0833, 2021). A site's number counts its element's sites in the structure's order.", "Spin–orbit coupling is left out, which can move the gradients at and beside Tl and In. In our tests it moved some heavy elements' by next to nothing, and Bi's in Bi₂Se₃ by over half.", "We haven't compared a gradient at Tl with measurement, so the known error doesn't cover it.", "The remaining notes are on the crystal's structure and ground state.", "The gap of an oxide of Zn, Cd, In or tetravalent Sn in r²SCAN is often half the real one."], "structure": {"cell": {"a": 5.872, "b": 10.173, "c": 6.693, "beta": 107}, "sites": [["Rb", "2a", 0, 0, 0], ["Rb", "4g", 0, 0.3351, 0], ["Tl", "2d", 0, 0.5, 0.5], ["In", "4h", 0, 0.1668, 0.5], ["O", "4i", 0.214, 0, 0.6774], ["O", "8j", 0.2322, 0.3272, 0.6783]], "relaxed_in": "r²SCAN", "starting_structure": "a calculated one from the Alexandria database"}, "values": {"sites": {"Rb1": {"Vzz_1e21_V_per_m2": -13.6, "asymmetry": 0.04, "isotope": "87Rb", "quadrupole_coupling_size_MHz": 44.0, "highest_NQR_line_MHz": 22.0}, "Rb2": {"Vzz_1e21_V_per_m2": -13.6, "asymmetry": 0.01, "isotope": "87Rb", "quadrupole_coupling_size_MHz": 43.8, "highest_NQR_line_MHz": 21.9}, "Tl": {"Vzz_1e21_V_per_m2": 15.1, "asymmetry": 0.04}, "In": {"Vzz_1e21_V_per_m2": 5.98, "asymmetry": 0.01, "Vzz_axis": "at 59° to its shortest bond (to O)", "isotope": "115In", "quadrupole_coupling_size_MHz": 112, "highest_NQR_line_MHz": 18.6}, "O1": {"Vzz_1e21_V_per_m2": -3.8, "asymmetry": 0.36, "isotope": "17O", "quadrupole_coupling_size_MHz": 2.35, "highest_NQR_line_MHz": 0.688}, "O2": {"Vzz_1e21_V_per_m2": -3.7, "asymmetry": 0.35, "isotope": "17O", "quadrupole_coupling_size_MHz": 2.29, "highest_NQR_line_MHz": 0.673}}}, "ground_state": {"method": "r²SCAN", "program": "dft", "energy_above_hull_meV_per_atom": 2, "magnetic_order": "none"}, "notes_on_the_results": {"notes": ["By Löwdin's projections, In's p orbital along the axis of Vzz holds 0.44 electrons, and the two across it 0.41 each on average. These counts move charge from anions to cations, so they compare only between sites with like neighbours, and to about 0.03 electron. In our tests an imbalance of under 0.2 electron followed the gradient poorly."]}, "run_times": {"this_property": ["r²SCAN single point with electric field gradients (12 atoms, 245 k-points): 31 s on 4 vCPUs (Intel Xeon).", "r²SCAN single point (12 atoms, 245 k-points): 40 s on 4 vCPUs (Intel Xeon).", "Together these used 4.7 vCPU-minutes."]}}